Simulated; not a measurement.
{"formula": "Na2CuNiF6", "space_group": "P2_1/c", "property": "magnetic ground state among collinear orders", "method": {"name": "r²SCAN+U (U = 3 eV on Cu and 2.4 eV on Ni)", "program": "dft", "known_error": "On oxides and halides with a U in our tests, it told rightly whether a magnet has a net moment or is an antiferromagnet in 158 of 184, missed measured ordered moments by 0.3 μB on average, and gave an order to 10 of 11 that really have none. Its competing phases and elements may have used any of our builds. Put on one zero, their energies agreed within 0.13 meV per atom in nine of ten, but about one magnetic run in fifty ended in another state."}, "notes": ["The moments are spins alone, and a site's is that within a sphere whose radius is about 0.4 of its atom's shortest bond.", "In our tests on five chlorides and bromides, the gap in r²SCAN with a U was up to 1.5 eV too narrow. We have tested no fluoride, whose gap may be several eV too narrow.", "Where Cu is beyond divalent, the gap and the moments can be false: r²SCAN with a U gave both to LaCuO₃, whose films are paramagnetic metals (Wang et al., arXiv:2504.07369, 2025)."], "caution": "Some of these results are doubtful; see the notes after them.", "structure": {"cell": {"a": 5.244, "b": 5.446, "c": 9.496, "beta": 122.46}, "sites": [["Na", "4e", 0.2246, 0.0583, 0.7453], ["Cu", "2a", 0, 0, 0], ["Ni", "2d", 0.5, 0, 0.5], ["F", "4e", 0.1396, 0.2086, 0.4472], ["F", "4e", 0.2342, 0.6995, 0.4389], ["F", "4e", 0.3736, 0.0408, 0.2653]], "relaxed_in": "r²SCAN+U (U = 3 eV on Cu and 2.4 eV on Ni)", "starting_structure": "a calculated one from the Alexandria database"}, "values": {"magnetic_order": "antiferromagnetic", "kind_of_order_is_decided_in_this_method": true, "net_moment_μB_per_formula_unit": 0.0, "site_moments_μB": {"Cu": [0.8, -0.8], "Ni": [1.73, -1.73]}, "list_of_orders": [{"order": "the ground state's order (spins opposed in all of the Cu–Ni pairs at 3.78 Å, none at 4.01 Å and none of the Cu–Cu pairs at 5.24 Å)", "energy_meV_per_magnetic_atom": -34}, {"order": "spins opposed in all of the Cu–Ni pairs at 3.78 Å, half at 4.01 Å and none of the Cu–Cu pairs at 5.24 Å", "energy_meV_per_magnetic_atom": -33}, {"order": "Cu opposed to Ni (spins opposed in all of the Cu–Ni pairs at 3.78 Å, all at 4.01 Å and none of the Cu–Cu pairs at 5.24 Å)", "energy_meV_per_magnetic_atom": -33}, {"order": "parallel spins", "energy_meV_per_magnetic_atom": 0}]}, "ground_state": {"method": "r²SCAN+U", "program": "dft", "energy_above_hull_meV_per_atom": 7}, "notes_on_the_results": {"notes": ["By their coarse meshes of k-points, the list's energies can be several meV off.", "Spins are opposed in all of the Cu–Ni pairs at 3.78 Å and in none at 4.01 Å. The spins form alternating (010) layers, 2.7 Å apart. The pairs that F bridges at over 140° are Cu–F–Ni at 3.78 Å (144 to 146°), all opposed; and Cu–F–Ni at 4.01 Å (146°), all parallel.", "This is the lowest state found from 20 collinear starts. The list's distances and energies, per Cu or Ni atom, are from rougher runs with fewer k-points, on the structure relaxed from parallel spins. With the two compared states relaxed and with the full k-points, this state lies 35 meV per Cu or Ni atom below parallel spins. In rougher runs, whose k-points may differ, another magnetic order lies only 1.2 meV per Cu or Ni atom above the one that is given, and has a gap in r²SCAN+U that is about 0.4 eV narrower. The list leaves out further states, from −18.2 up.", "The electrons with a U may settle in several states, and this is the lowest that a search found in this cell."]}}